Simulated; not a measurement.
{"formula": "MgTe", "space_group": "R-3m", "property": "refractive index and optical absorption", "method": {"name": "r²SCAN+rVV10 by independent particles, moved to HSE06's gap, without excitons, local fields, phonons or spin–orbit coupling", "program": "dft", "known_error": "In our tests on 54 crystals with direct gaps over 1.2 eV, it missed the refractive index measured below the gap by 3% on average, while Abbe numbers were about a quarter too high, and absorption near the edge was often only half the measured."}, "notes": ["Local fields would lower the index and the absorption most for light polarised perpendicular to its layers. In our tests on four layered semiconductors, that index less the one within the layers was 0.2 to 0.6 too high, so a large birefringence may be half the real one, and a small one many times too small or of the wrong sign. If p, d or f levels of Te form a band edge, spin–orbit coupling mixes them, which can shrink the spread between polarisations.", "The onsets share the error of HSE06's gap. In our tests on 150 semiconductors to which it gave 1 to 4 eV, HSE06 missed the measured gap by 0.3 eV on average, and was up to about 1 eV too narrow in ionic ones.", "The remaining notes are on the crystal's structure and ground state.", "The gap in r²SCAN+rVV10 is typically 20 to 30% too narrow, by our tests."], "caution": "Some of these results are doubtful; see the notes after them.", "values": {"refractive_index_at_long_wavelengths": 2.19, "electronic_permittivity": 4.78, "refractive_index_at_589_nm": 2.31, "refractive_index_at_589_nm_by_polarisation": {"across c": 2.32, "along c": 2.28}, "birefringence_at_long_wavelengths": 0.032, "birefringence_at_589_nm": 0.038, "abbe_number": 13, "onset_of_direct_absorption_at_1_per_μm_eV": 3.52, "onset_above_band_gap_eV": 0.25, "onset_of_direct_absorption_at_10_per_μm_eV": 4.19, "direct_absorption_at_589_nm_per_μm": 0, "efficiency_of_an_ideal_solar_cell_0.5_μm_thick_by_direct_absorption_percent": 1.2}, "structure": {"cell": {"a": 4.628, "c": 23.667}, "sites": [["Mg", "6c", 0, 0, 0.2113], ["Te", "6c", 0, 0, 0.0892]], "relaxed_in": "r²SCAN+rVV10", "starting_structure": "a calculated one from the Alexandria database"}, "ground_state": {"method": "r²SCAN+rVV10", "program": "dft", "energy_above_hull_meV_per_atom": 93, "magnetic_order": "none"}, "notes_on_the_results": {"notes": ["Every transition is moved up by 0.30 eV, which makes the least direct gap 3.36 eV, as in HSE06. The band gap in HSE06 is 3.27 eV, and without phonons nothing is absorbed between the two.", "The transition across r²SCAN+rVV10's least direct gap, at Γ, is allowed: its Kane energy 2|p|²/m is 2.60 eV, as a mean over polarisations (0.00 across c and 7.8 along c).", "Some polarisation reaches 1 per μm at 3.38 eV, and at 3.75 eV all of them do, a spread of 0.37 eV. By axis, it is first reached at 3.75 eV across c and 3.38 eV along c.", "Up to 10 eV, the mean ε₂, smoothed by 0.1 eV, has peaks of 13 at 5.3 eV and 11 at 6.6 eV.", "Spin–orbit coupling, which is left out, narrows the least direct gap by 0.18 eV, and may move the onsets by as much.", "The remaining notes are on the crystal's structure and ground state.", "The crystal lies 93 meV per atom above another structure of this formula, a measured one (COD 1538744) in space group P6_3mc."]}, "run_times": {"this_property": ["HSE06 single point with band energies (4 atoms, 64 k-points, bands at 4 k-points): 11 s on 16 vCPUs (AMD EPYC).", "r²SCAN+rVV10 single point with independent-particle optics, 2 runs (4 atoms, 108 k-points): 10 s (1 k-point for the optics, 11 empty bands) and 51 s (26 empty bands, k·p interpolation between the k-points) on 4 vCPUs (AMD EPYC).", "Together these used 7.0 vCPU-minutes."]}}